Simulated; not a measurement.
{"formula": "Hf2O", "space_group": "Pnnm", "property": "electric field gradients and quadrupole couplings", "method": {"name": "r²SCAN", "program": "dft", "known_error": "In our tests on 74 crystals, 83 quadrupole couplings of various elements lay typically 10% from the measured ones, and within 25% four times in five, though small ones can be far off."}, "notes": ["The gradients are for atoms at rest. Vzz is the tensor's principal value of largest size. A coupling is the size of eQVzz/h, for the isotope's tabulated quadrupole moment Q (Stone, IAEA, INDC(NDS)-0833, 2021).", "Spin–orbit coupling is left out, which can move the gradients at and beside Hf. In our tests it moved some heavy elements' by next to nothing, and Bi's in Bi₂Se₃ by over half."], "caution": "Some of these results are doubtful; see the notes after them.", "structure": {"cell": {"a": 5.073, "b": 5.708, "c": 3.159}, "sites": [["Hf", "4g", 0.2363, 0.3406, 0], ["O", "2a", 0, 0, 0]], "relaxed_in": "r²SCAN", "starting_structure": "a calculated one from the Alexandria database"}, "values": {"sites": {"Hf": {"Vzz_1e21_V_per_m2": 7.68, "asymmetry": 0.78, "isotope": "177Hf", "quadrupole_coupling_size_MHz": 626, "highest_NQR_line_MHz": 126}, "O": {"Vzz_1e21_V_per_m2": 1.11, "asymmetry": 0.65, "Vzz_axis": "along c", "isotope": "17O", "quadrupole_coupling_size_MHz": 0.685, "highest_NQR_line_MHz": 0.192}}}, "ground_state": {"method": "r²SCAN", "program": "dft", "energy_above_hull_meV_per_atom": 51, "magnetic_order": "none"}, "notes_on_the_results": {"notes": ["By Löwdin's projections, O's p orbital along the axis of Vzz holds 1.62 electrons, and the two across it 1.64 each on average. These counts move charge from anions to cations, so they compare only between sites with like neighbours, and to about 0.03 electron. In our tests an imbalance of under 0.2 electron followed the gradient poorly.", "At Hf, a coarser mesh of k-points may change the gradient by up to a quarter, or by 0.04 × 10²¹ V/m² where it is small."]}, "run_times": {"this_property": ["r²SCAN single point with electric field gradients (6 atoms, 4,320 k-points): 20 s on 16 vCPUs (AMD EPYC).", "r²SCAN single point with electric field gradients (6 atoms, 2,016 k-points): 37 s on 4 vCPUs (AMD EPYC).", "r²SCAN single point (6 atoms, 924 k-points): 13 s on 4 vCPUs (AMD EPYC).", "Together these used 8.7 vCPU-minutes."]}}